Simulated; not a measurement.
{"fragment": "Mo(C6H6)", "formula": "MoC6H6", "covered_by": "O*, 9 in the cell, or 8.0 a nm²", "abbreviations": {"C6H6": "benzene, C6H6"}, "face": "Mo(110)", "about": "Part of a network of reactions for the thermal atomic layer deposition of Mo on itself. The slab was cut from the crystal at rev-vdW-DF2's lattice (a = 3.149 Å), and is 6.7 Å thick, with its lowest 50% of atoms held. In rev-vdW-DF2's tests of this slab with Cl, CO and an adatom, a finer k-mesh than the energies' moved an energy of adsorption by up to 0.03 eV (1.5%), a wider cell (where the site was the same) by 0.02 eV (0.8%), and more held layers by 0.02 eV (0.9%), where the percentages are of those energies' mean size. ", "method": "Plane-wave PAW DFT in our DFT code. rev-vdW-DF2 made the structures and vibrations, from starts that learned potentials proposed, and r²SCAN+rVV10, optB88-vdW and RPBE are single points on those structures. optB88-vdW is close kin to rev-vdW-DF2, so their agreement shows little. RPBE has no dispersion, so it binds large fragments too weakly, to the slab and to each other. A star marks what is adsorbed. Energies are electronic, with no zero-point energy unless they say so. PET-MAD ran with D3 dispersion. The slab is Mo64, with its lowest 32 atoms held, in a cell of 1.12 nm² by 25 Å, with a dipole correction. Its k-mesh is 2×2 shifted for structures and 3×3 for energies, which are extrapolated from a Gaussian smearing of 0.2 eV. Each energy had a search for lower electronic states. rev-vdW-DF2's also tested for a magnet, and the other methods have spin only where it found one. In a bond or a structure the slab's atoms are marked (s) and the layer's (l), and z is from the slab's highest atom under the layer alone. Atoms count as bonded within 1.22 times the sum of their covalent radii plus 0.1 Å, and hollows of different stacking aren't told apart. Wavenumbers are with the slab held still, so by the reduced mass the stretch of a bond to one of its atoms is too low, by up to about half where that atom is much the lighter. The layer is held still too, so the stretch of a heavy atom's bond to one of its light atoms can be several times too low. The layer's copies are spectators, and whatever the equation names is added to them. Every structure has that same count, which stay whole on the slab but are arranged anew, and its energy is taken against the layer alone, as its own search arranged it, which needn't be the lowest way. What is added can squeeze the spectators into the rest of a small cell, which can cost more than on a wide face at this coverage. Only a metal atom that is added, bare or in a complex, may bond to spectators, and not if one of its ligands is their like. Any other bond to one counts as another species, and so as another step. Whether such a layer would form, or last at a process's temperature, isn't tested here.", "the_layer_alone_in_rev-vdW-DF2": {"copies_by_their_bonds": {"O to 3 Mo": 9}}, "known_errors": ["Against 9 binding energies of H, O and small molecules on Ru, Rh and Ir, derived from measurements, the mean absolute error was 0.33 eV (29% of the mean size) in rev-vdW-DF2, 0.49 (43%) in r²SCAN+rVV10, 0.33 (29%) in optB88-vdW and 0.29 (25%) in RPBE. In rev-vdW-DF2, all of them were too strong. RPBE's error is mostly that of NH₃ and two alkanes, which it binds too weakly or not at all. In rev-vdW-DF2, 7 differences between them of over 0.2 eV (0.61 on average) were 25% off, and 100% had the right sign. So rev-vdW-DF2 missed our pass mark (0.2 eV and 25%, with differences under 50% off and 85% right in sign). Trends between faces are barely tested. No measured case had a halogen, a precursor or a large ligand, or was on Mo or a compound.", "In all 26 whole reactions that were checked against tabulated enthalpies (of metal halides, carbonyls and RuO₄), all four methods put the way from the gaseous precursor to the film too far uphill, by a mean 1.6 to 1.9 eV a molecule (47% to 57% of the mean size). Their spread doesn't show this error, and how it's shared among the steps is unknown.", "That check is of clean faces. Among spectators only two values were checked, water's binding among O on Ru and CO's barrier to burning among O on Rh (with 0.44 of a layer, against the measured 0.5), and the mean absolute error was 0.18 eV (20% of the mean size) in rev-vdW-DF2, 0.33 (37%) in r²SCAN+rVV10, 0.18 (21%) in optB88-vdW and 0.27 (30%) in RPBE. These are too few for a pass.", "A lower arrangement may exist. A fragment that is no step's reactant has seldom had such a start.", "Of 161 random states and tops on covered faces, a search twice as long from another seed found one lower by over 0.1 eV for 29 (18%), by 1.12 eV at most, and only a higher one for 25. It found one for 1 of the 2 that had none.", "In 14 random cases with no spin in the narrower cells, VASP's r²SCAN+rVV10 gave the saddles' heights over their two ends within 0.008 eV of this program's on average (1.0% of their mean size), and 0.04 eV at worst."], "search": "The learned potential PET-MAD relaxed 72 starts, and then 32 changes to the lowest. One more had DFT's state on the clean face, held while the spectators settled. Another learned potential relaxed the lowest again. DFT relaxed 5 of the proposed structures.", "reaction": "Mo(solid) + 6 CH4(g) → Mo(C6H6)* + 9 H2(g)", "its_energy_eV": {"covered": {"rev-vdW-DF2": 5.79, "r²SCAN+rVV10": 6.53, "optB88-vdW": 5.68, "RPBE": 7.6, "range": "1.92 eV, 30% of their mean size (0.85 eV without RPBE)", "signs": "agree"}, "clean": {"rev-vdW-DF2": 4.95, "r²SCAN+rVV10": 5.63, "optB88-vdW": 5.02, "RPBE": 7.16}}, "rise_from_the_clean_face_eV": {"rev-vdW-DF2": 0.84, "r²SCAN+rVV10": 0.9, "optB88-vdW": 0.66, "RPBE": 0.43, "range": "0.47 eV, 66% of their mean size (0.24 eV without RPBE)", "signs": "agree"}, "in_rev-vdW-DF2": {"bonded": "Mo to 4 Mo; Mo to a spectator's O", "bonded_on_the_clean_face": "Mo to 4 Mo; C to 1 Mo (×3); C to 3 Mo; C to 2 Mo (×2)", "bonds_to_the_slab_Å": {"Mo1–Mo(s)": [2.54, 2.67, 2.92, 2.96]}, "own_bonds_Å": {"Mo1–C2": 2.35, "Mo1–C4": 2.32, "C2–C4": 1.42, "Mo1–C6": 2.33, "C4–C6": 1.43, "Mo1–C8": 2.35, "C6–C8": 1.41, "Mo1–C10": 2.31, "C8–C10": 1.42, "Mo1–C12": 2.33, "C2–C12": 1.42, "C10–C12": 1.43}, "bader_charge_e": 0.57, "bader_charges_e": {"Mo1": 0.74, "C2": -0.08, "C4": -0.11, "C6": -0.1, "C8": -0.1, "C10": -0.12, "C12": -0.1}, "work_function_eV": {"the_layer_alone": 5.43, "with_it": 4.31}, "wavenumbers_cm-1": "58 68 94 123 147 187 297 324 331 390 405 587 589 614 763 838 848 891 909 941 959 986 994 999 1113 1127 1133 1307 1360 1415 1420 1456 1480 3095 3105 3110 3116 3121 3128", "to_the_nearest_spectators_Å": ["Mo1–O(l) 2.09", "Mo1–O(l) 3.56", "Mo1–O(l) 3.65"], "structure_Å": "Mo1 0.00 0.00 1.85; C2 -0.43 -1.73 3.38; H3 -0.41 -2.80 3.18; C4 0.75 -1.05 3.78; H5 1.69 -1.59 3.86; C6 0.70 0.35 4.05; H7 1.61 0.88 4.31; C8 -0.50 1.07 3.88; H9 -0.52 2.15 4.02; C10 -1.67 0.41 3.39; H11 -2.59 0.95 3.23; C12 -1.63 -1.01 3.18; H13 -2.53 -1.53 2.86; Mo(s) -1.00 -1.57 -0.07; Mo(s) -2.00 1.01 -0.08; Mo(s) 1.59 -1.48 -0.09; Mo(s) 0.71 1.15 -0.30; O(l) 1.94 0.25 1.09; O(l) -3.47 0.04 1.02; O(l) -1.53 -3.22 1.04"}, "notes": ["Mo(C6H6)* is bound differently on the clean face (Mo to 4 Mo; C to 1 Mo (×3); C to 3 Mo; C to 2 Mo (×2)), so the two faces' values are of unlike states."], "doubts": ["Some of these results are doubtful; see the notes after them."], "notes_on_the_results": {"doubts": ["Mo(C6H6)* on the clean face has a ring that lies on the slab, and holds its Mo by only one carbon, so it's well on the way to splitting."]}, "run_times": ["a search for a fragment's layers with the learned potential PET-MAD (89 atoms): 1,288 s on 16 vCPUs (AMD EPYC).", "anneals by molecular dynamics, and relaxations with a learned potential, and not DFT (73 atoms): 126 s on one shared H100.", "relaxations with a learned potential, and not DFT, 2 runs (73 to 86 atoms): 1 s each on one shared H100.", "rev-vdW-DF2 relaxation of a slab in our DFT code, 9 runs (73 to 86 atoms): 36 to 692 s each on 16 vCPUs (AMD EPYC, Intel Xeon).", "rev-vdW-DF2 single point on a slab in our DFT code, with a search for lower electronic states, 4 runs (73 to 86 atoms): 22 to 754 s each on 16 vCPUs (AMD EPYC, Intel Xeon).", "a search for a fragment's poses with the learned potential PET-MAD (77 atoms): 190 s on 16 vCPUs (AMD EPYC).", "a search for a fragment's poses among spectators with the learned potential PET-MAD (86 atoms): 246 s on 16 vCPUs (Intel Xeon).", "a search for spectators' places around a held fragment with the learned potential PET-MAD (86 atoms): 87 s on 16 vCPUs (AMD EPYC).", "r²SCAN+rVV10 single point on a slab in our DFT code, with a search for lower electronic states, 2 runs (73 to 86 atoms): 98 to 572 s each on 16 vCPUs (AMD EPYC, Intel Xeon).", "optB88-vdW single point on a slab in our DFT code, with a search for lower electronic states, 2 runs (73 to 86 atoms): 59 to 215 s each on 16 vCPUs (AMD EPYC, Intel Xeon).", "RPBE single point on a slab in our DFT code, with a search for lower electronic states, 2 runs (73 to 86 atoms): 39 to 62 s each on 16 vCPUs (AMD EPYC).", "rev-vdW-DF2 force constants of an adsorbate by finite differences in our DFT code, 3 runs (86 atoms): 464 to 1,584 s each on 16 vCPUs (AMD EPYC, Intel Xeon)."]}